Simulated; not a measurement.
{"material": "amorphous SiO₂/largely crystalline HfO₂ with an oxide layer of 50% In and 50% Sc", "family": "dipole layers between amorphous silica and largely crystalline hafnia", "design": {"dopant": "In", "codopant": "Sc", "share": 50}, "added_cations_1e14_per_cm2": {"In": 3.63, "Sc": 3.63}, "method": "Learned potentials made this structure. NEP89 quenched the two films, and PET-MAD relaxed them, and then, with every mass set to 25 u, melted the middle of the stack at 5000 K, held it at 3200 K for 4.5 ps, cooled it to 1400 K in 9 ps and then to 100 K, and relaxed it. r²SCAN at 500 eV (PAW, Γ point, dipole correction) then relaxed it for up to 12 steps, towards 0.12 eV/Å. Atoms tagged 0 stayed where the potentials put them, and those tagged 2 moved as one body. The undoped stacks' and crystalline oxides' values were calculated beforehand in the DFT code, with the same PAW files. A threshold shift is the vacuum step of a blank, which is the same stack with a layer of HfO₂, less this stack's.", "check_against_measurements": "This method missed its check: for six elements, differences between mean shifts were 0.32 V off, where 0.25 was allowed and predicting no change gives 0.44. That supports a large change's direction, and not its size. The other quantities are unchecked. No measured shift was compared for In. Measured with Sc alone, in other stacks: −0.05 V for a whole film of its oxide, with fixed charge taken out (Adachi et al., ECS Transactions 11(4), 157, 2007).", "limits": "There is no silicon channel, gate metal or fixed charge, and the layer was put at the interface by hand. The potentials have no explicit long-range electrostatics. PET-MAD's energies favour large dipoles more than r²SCAN's do, so it probably exaggerates differences between layers. The slab's free faces can set its gap. The melt's height is fixed by an assumed volume for each oxide, which the added thickness mostly repeats.", "note": "This is one small glass. Its step scatters from glass to glass by 0.6 to 1.2 V, depending on the layer, so only the mean of many is a prediction. A state's shares are as the DFT code divides it among the atoms, and another division would give other shares.", "zero_of_the_shifts": "The blank only adds HfO₂ to HfO₂, which should shift nothing, yet its vacuum step lies 0.26 ± 0.05 V from that of the stack with no layer, for an unknown cause. So the zero of these shifts is unsure by about that much, and those from the blank were mostly more negative than the measured ones. This layer's mean shift is negative from the blank and positive from the stack with no layer, so the calculation doesn't show which way it moves a threshold.", "threshold_shift_of_all_cells_V": {"mean": -0.08, "standard_error": 0.066, "cells": 127, "mean_from_the_stack_with_no_layer": 0.192}, "r2SCAN": {"vacuum_step_hafnia_less_silica_eV": -0.786, "slab_gap_eV": 3.244, "highest_filled_state_shares": {"O": 0.96, "Si": 0.0, "Hf": 0.04, "In": 0.0, "Sc": 0.0}, "lowest_empty_state_shares": {"O": 0.56, "Si": 0.05, "Hf": 0.04, "In": 0.31, "Sc": 0.03}, "threshold_shift_V": -0.49, "largest_force_left_eV_per_angstrom": 0.077, "dopants": {"In": {"effective_coordination_number": 4.03, "oxygen_bond_angstrom": 2.078, "share_of_its_oxygens_on_Si": 0.44, "share_of_its_oxygens_on_Hf": 0.5}, "Sc": {"effective_coordination_number": 5.17, "oxygen_bond_angstrom": 2.105, "share_of_its_oxygens_on_Si": 0.35, "share_of_its_oxygens_on_Hf": 0.76}}, "Si_O_Si_bridges": 41, "oxygens_on_one_Si": 14, "O_O_bonds": 0}, "structure_from_the_learned_potentials": {"cell_angstrom": [10.5, 10.5, 29.0], "elements": "O O O O O O Si O Si Si Si O O O O O Si Si Si O O O O O O Si Si Si O O O Si O O O O Si O O O O Si O O O O Si Si O O Si Si O O Si O O O O O Si Si Si Si O O O Si O O O Si O O Hf O O Hf Hf Hf O O O Hf O O O O Hf O O O Hf O O Hf O O O O Hf O Hf O O Hf O O O O O O Hf Hf Hf O Hf Hf O O O Hf Hf O Hf O O O Hf O Hf O O O O O O O O Hf Hf O O Hf O O In Sc In O O Sc O O Sc O In O O O O O In Sc", "tags": "01000110010010111010110110011101111010000110111101110000110000011010101022221112112112212212212122211122122221112211111112221112121121212122221111111111111111111111", "positions_angstrom": [[2.609, 7.785, 8.257], [3.69, 4.709, 14.314], [5.663, 5.964, 8.474], [4.306, 8.141, 6.308], [8.296, 1.01, 6.145], [7.148, 0.016, 12.777], [8.095, 1.088, 15.791], [8.242, 5.737, 7.469], [5.286, 4.387, 8.407], [9.004, 3.979, 11.47], [10.488, 8.053, 6.422], [6.395, 3.799, 7.398], [2.668, 2.965, 12.52], [2.153, 3.563, 5.688], [5.36, 3.773, 9.878], [1.155, 9.674, 9.578], [3.708, 4.177, 12.773], [8.825, 5.439, 5.982], [1.282, 8.082, 9.139], [3.838, 4.085, 7.745], [4.461, 1.194, 9.975], [3.358, 5.507, 11.808], [0.274, 1.742, 5.978], [9.039, 0.296, 14.739], [6.284, 5.707, 11.423], [6.728, 1.001, 6.475], [0.624, 3.317, 6.223], [4.542, 9.085, 13.898], [7.857, 6.943, 9.678], [9.603, 0.571, 10.723], [6.477, 1.127, 8.103], [5.58, 0.321, 9.236], [8.155, 2.647, 15.442], [6.497, 10.003, 10.306], [5.171, 3.59, 12.461], [6.797, 8.0, 7.492], [0.606, 3.483, 9.38], [1.538, 8.068, 5.904], [9.853, 0.628, 8.173], [2.889, 5.972, 6.233], [6.051, 10.086, 6.051], [1.785, 5.733, 11.295], [1.152, 1.889, 9.669], [4.785, 4.361, 5.328], [3.933, 1.832, 16.355], [1.54, 4.498, 10.235], [4.878, 0.563, 15.946], [0.153, 0.479, 9.56], [9.567, 6.902, 5.684], [9.633, 3.668, 9.988], [6.487, 9.432, 11.819], [7.618, 6.608, 11.233], [9.976, 4.324, 5.653], [4.895, 9.647, 8.373], [7.15, 6.618, 8.286], [6.222, 2.207, 5.491], [1.137, 5.679, 12.821], [1.399, 7.104, 10.468], [7.487, 4.775, 5.219], [0.604, 3.731, 7.777], [3.409, 4.463, 6.211], [5.507, 8.925, 7.054], [6.265, 3.812, 5.778], [6.107, 4.104, 11.268], [5.717, 8.441, 14.786], [0.049, 7.833, 8.074], [9.844, 3.306, 12.65], [2.859, 7.511, 6.673], [7.513, 3.346, 11.384], [9.984, 9.557, 6.073], [4.943, 9.12, 12.336], [9.77, 0.587, 6.566], [8.854, 3.68, 21.767], [1.861, 8.932, 21.774], [7.105, 10.345, 22.252], [3.605, 1.286, 23.781], [0.167, 4.61, 20.139], [9.97, 8.922, 15.067], [2.0, 3.794, 19.667], [5.356, 2.432, 23.355], [3.51, 7.663, 19.5], [8.842, 5.62, 11.697], [3.61, 8.977, 23.732], [3.504, 1.079, 18.497], [3.132, 8.392, 14.291], [1.858, 6.21, 21.964], [7.107, 6.536, 23.776], [1.164, 7.721, 18.049], [7.106, 5.095, 22.25], [1.857, 3.682, 21.769], [5.758, 7.377, 18.111], [5.359, 3.678, 21.768], [3.606, 10.344, 22.255], [6.716, 5.672, 15.895], [8.856, 8.929, 21.77], [8.058, 4.363, 16.449], [0.108, 6.536, 23.778], [5.355, 0.958, 21.966], [7.107, 1.287, 23.776], [1.17, 10.064, 15.529], [0.453, 5.974, 16.996], [1.694, 2.224, 18.338], [8.855, 2.433, 23.352], [3.608, 3.727, 23.726], [3.68, 4.995, 20.078], [1.859, 7.681, 23.356], [1.857, 0.959, 21.966], [0.106, 1.287, 23.779], [3.608, 6.534, 23.777], [7.384, 3.317, 18.056], [3.436, 6.951, 16.488], [5.498, 1.503, 18.487], [0.106, 10.346, 22.254], [3.607, 5.095, 22.25], [7.449, 1.16, 18.911], [7.103, 2.401, 20.361], [3.975, 6.114, 18.241], [6.625, 7.542, 16.28], [9.312, 5.142, 17.944], [1.982, 10.127, 18.027], [2.024, 5.025, 17.988], [5.357, 7.682, 23.352], [1.857, 2.432, 23.354], [0.106, 8.978, 23.73], [5.511, 3.469, 19.586], [3.572, 10.174, 20.025], [0.896, 7.485, 15.535], [8.856, 0.956, 21.964], [1.846, 8.878, 19.668], [5.355, 8.93, 21.767], [2.384, 8.724, 16.517], [6.979, 10.006, 19.895], [5.357, 6.207, 21.962], [6.98, 4.957, 20.114], [7.104, 8.978, 23.726], [9.433, 2.06, 19.286], [7.107, 3.729, 23.728], [8.752, 0.646, 17.248], [0.104, 3.729, 23.725], [0.106, 5.097, 22.251], [8.857, 7.682, 23.355], [8.857, 6.208, 21.964], [0.294, 10.16, 20.011], [8.715, 3.929, 19.664], [7.36, 8.035, 11.938], [9.936, 8.76, 13.206], [2.065, 0.982, 14.205], [2.458, 6.445, 14.352], [9.165, 0.059, 12.57], [6.499, 0.633, 15.922], [4.288, 9.887, 16.936], [0.37, 4.102, 14.14], [1.536, 2.686, 15.138], [8.502, 8.081, 16.167], [0.149, 0.846, 18.396], [4.626, 4.286, 17.73], [5.336, 8.76, 19.669], [1.782, 0.277, 12.366], [9.677, 5.068, 15.448], [3.646, 2.49, 19.902], [4.301, 0.179, 14.424], [1.619, 5.108, 15.567], [2.847, 1.418, 11.095], [3.044, 3.758, 16.142]]}, "structure_after_r2SCAN": {"cell_angstrom": [10.5, 10.5, 29.0], "elements": "O O O O O O Si O Si Si Si O O O O O Si Si Si O O O O O O Si Si Si O O O Si O O O O Si O O O O Si O O O O Si Si O O Si Si O O Si O O O O O Si Si Si Si O O O Si O O O Si O O Hf O O Hf Hf Hf O O O Hf O O O O Hf O O O Hf O O Hf O O O O Hf O Hf O O Hf O O O O O O Hf Hf Hf O Hf Hf O O O Hf Hf O Hf O O O Hf O Hf O O O O O O O O Hf Hf O O Hf O O In Sc In O O Sc O O Sc O In O O O O O In Sc", "tags": "01000110010010111010110110011101111010000110111101110000110000011010101022221112112112212212212122211122122221112211111112221112121121212122221111111111111111111111", "positions_angstrom": [[2.609, 7.785, 8.257], [3.565, 4.854, 14.31], [5.663, 5.964, 8.474], [4.306, 8.141, 6.308], [8.296, 1.01, 6.145], [7.075, 0.109, 12.724], [8.038, 1.48, 15.642], [8.242, 5.737, 7.469], [5.286, 4.387, 8.407], [8.988, 4.021, 11.443], [10.488, 8.053, 6.422], [6.395, 3.799, 7.398], [2.736, 2.971, 12.536], [2.153, 3.563, 5.688], [5.346, 3.79, 9.892], [1.152, 9.698, 9.565], [3.692, 4.258, 12.806], [8.825, 5.439, 5.982], [1.281, 8.107, 9.13], [3.838, 4.085, 7.745], [4.497, 1.219, 9.951], [3.355, 5.506, 11.746], [0.274, 1.742, 5.978], [8.988, 0.652, 14.626], [6.271, 5.746, 11.398], [6.728, 1.001, 6.475], [0.624, 3.317, 6.223], [4.477, 9.36, 13.786], [7.857, 6.954, 9.676], [9.575, 0.686, 10.655], [6.477, 1.127, 8.103], [5.599, 0.317, 9.224], [8.158, 3.04, 15.289], [6.552, 10.002, 10.252], [5.183, 3.698, 12.532], [6.797, 8.0, 7.492], [0.596, 3.501, 9.377], [1.538, 8.068, 5.904], [9.853, 0.628, 8.173], [2.889, 5.972, 6.233], [6.051, 10.086, 6.051], [1.789, 5.768, 11.267], [1.164, 1.919, 9.639], [4.785, 4.361, 5.328], [3.845, 2.145, 16.164], [1.527, 4.521, 10.225], [4.815, 0.894, 15.759], [0.165, 0.515, 9.549], [9.567, 6.902, 5.684], [9.614, 3.717, 9.961], [6.476, 9.482, 11.78], [7.6, 6.651, 11.236], [9.976, 4.324, 5.653], [4.895, 9.647, 8.373], [7.15, 6.618, 8.286], [6.222, 2.207, 5.491], [1.127, 5.782, 12.772], [1.406, 7.136, 10.446], [7.487, 4.775, 5.219], [0.604, 3.731, 7.777], [3.409, 4.463, 6.211], [5.507, 8.925, 7.054], [6.265, 3.812, 5.778], [6.084, 4.146, 11.285], [5.67, 8.783, 14.698], [0.049, 7.833, 8.074], [9.84, 3.336, 12.61], [2.859, 7.511, 6.673], [7.496, 3.386, 11.376], [9.984, 9.557, 6.073], [4.891, 9.265, 12.226], [9.77, 0.587, 6.566], [8.764, 4.164, 21.592], [1.772, 9.414, 21.599], [7.015, 10.828, 22.077], [3.515, 1.768, 23.606], [0.077, 5.084, 19.971], [9.922, 9.24, 14.939], [1.919, 4.264, 19.511], [5.266, 2.915, 23.18], [3.382, 8.149, 19.22], [8.822, 5.656, 11.711], [3.52, 9.46, 23.557], [3.46, 1.528, 18.35], [3.081, 8.656, 14.173], [1.768, 6.693, 21.789], [7.018, 7.019, 23.602], [1.011, 8.213, 17.86], [7.016, 5.578, 22.076], [1.767, 4.165, 21.595], [5.69, 7.755, 17.986], [5.27, 4.162, 21.593], [3.516, 10.827, 22.081], [6.593, 6.064, 15.766], [8.766, 9.412, 21.596], [7.942, 4.76, 16.3], [0.018, 7.019, 23.604], [5.265, 1.441, 21.792], [7.017, 1.77, 23.602], [1.116, 10.397, 15.368], [0.313, 6.417, 16.876], [1.704, 2.765, 18.037], [8.766, 2.916, 23.177], [3.518, 4.21, 23.551], [3.587, 5.46, 19.926], [1.769, 8.164, 23.182], [1.767, 1.442, 21.791], [0.016, 1.77, 23.604], [3.518, 7.017, 23.602], [7.259, 3.73, 17.902], [3.32, 7.273, 16.321], [5.431, 1.924, 18.342], [0.017, 10.829, 22.08], [3.517, 5.578, 22.076], [7.39, 1.605, 18.755], [7.053, 2.835, 20.211], [3.897, 6.512, 18.083], [6.595, 7.923, 16.185], [9.171, 5.562, 17.783], [1.941, 10.595, 17.841], [1.894, 5.56, 17.921], [5.268, 8.165, 23.178], [1.767, 2.915, 23.18], [0.016, 9.46, 23.555], [5.434, 3.883, 19.451], [3.486, 10.625, 19.866], [0.849, 7.812, 15.363], [8.767, 1.439, 21.789], [1.733, 9.36, 19.485], [5.265, 9.413, 21.593], [2.328, 9.105, 16.373], [6.885, 10.456, 19.724], [5.268, 6.69, 21.787], [6.876, 5.399, 19.931], [7.014, 9.461, 23.552], [9.398, 2.561, 19.043], [7.017, 4.212, 23.554], [8.677, 1.048, 17.1], [0.014, 4.212, 23.551], [0.016, 5.58, 22.077], [8.767, 8.165, 23.18], [8.768, 6.692, 21.79], [0.225, 10.691, 19.804], [8.634, 4.387, 19.501], [7.297, 8.064, 11.944], [9.792, 9.048, 13.1], [1.96, 1.36, 14.049], [2.429, 6.684, 14.353], [9.068, 0.403, 12.515], [6.434, 1.058, 15.744], [4.267, 10.224, 16.78], [0.189, 4.393, 14.116], [1.307, 2.964, 15.078], [8.487, 8.41, 16.099], [0.11, 1.339, 18.155], [4.438, 4.628, 17.603], [5.242, 9.2, 19.498], [1.706, 0.408, 12.307], [9.534, 5.516, 15.297], [3.546, 2.924, 19.769], [4.246, 0.467, 14.249], [1.467, 5.4, 15.528], [2.884, 1.42, 11.056], [2.792, 3.993, 16.174]]}, "run_times": ["melt and quench of 2 cells with the learned potential PET-MAD, 64 runs (164 atoms): 2,557 to 7,213 s each on 4 vCPUs (AMD EPYC, Intel Xeon).", "r²SCAN relaxation, 128 runs (164 atoms): 101 to 719 s each on 16 vCPUs (AMD EPYC, Intel Xeon).", "HSE06 single point, 4 runs (164 atoms): 594 to 761 s each on 16 vCPUs (AMD EPYC, Intel Xeon)."]}